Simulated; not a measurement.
{"formula": "TlMnInBr6", "space_group": "P-31c", "property": "relaxed structure and formation energy", "method": {"name": "r²SCAN+U+rVV10 (U = 1.7 eV on Mn)", "program": "our DFT code", "known_error": "On oxides and halides with a U in our tests, it missed measured formation enthalpies by 0.03 eV per atom and volumes by 2% on average. Its competing phases and elements may have used any of our builds. Put on one zero, their energies agreed within 0.13 meV per atom in nine of ten, but about one magnetic run in fifty ended in another state."}, "notes": ["A learned potential took the relaxation's first steps, and DFT finished it. No distortion of lower symmetry was looked for, except any that an order of spins or orbitals brings, so the crystal may be unstable against one.", "The values with spin–orbit coupling rest on a further run, with no atom moved and the spins started along c. All the others leave it out. In our tests on six compounds, our DFT code and VASP differed by 0.01 eV per atom on average in the coupling's effect on the formation energy.", "The hull is built from a list of measured and predicted phases of these elements, in the same method. Most of those were relaxed by a learned potential and then loosely by DFT, which in a few left the potential's cell as it was.", "The energies of the metals with a U, and of O₂, F₂ and Cl₂, each have a shift that is fitted to measured formation enthalpies.", "Our list of phases has no other structure of this formula, so none was compared.", "Its gap is called direct or indirect in the zone of the magnetic cell, which is twice as large as the crystal's primitive cell and folds its bands.", "In our tests on five chlorides and bromides, the gap in r²SCAN with a U was up to 1.5 eV too narrow.", "r²SCAN+U+rVV10 can choose the wrong magnetic order, or give one to a crystal that really has none."], "values": {"formation_energy_eV_per_atom": -1.06, "energy_above_hull_meV_per_atom": 31, "band_gap_eV": 2.47, "gap_is_direct": false, "least_direct_gap_eV": 2.66, "density_g_per_cm3": 4.8, "volume_Å3_per_atom": 32.81, "magnetic_order": "antiferromagnetic", "kind_of_order_is_decided_in_this_method": true, "net_moment_μB_per_formula_unit": 0.0, "formation_energy_with_spin_orbit_eV_per_atom": -1.038, "band_gap_with_spin_orbit_eV": 2.43, "dimensions_of_bonding": 3, "is_polar": false, "nearest_neighbours_Å": {"In–Br": 2.69, "Mn–Br": 2.69, "Tl–Br": 3.25}, "neighbours": {"Tl": "6 Br at 3.25 Å [TlBr₆ octahedron, angles 87 to 93°]", "Mn": "6 Br at 2.69 Å [MnBr₆ octahedron, angles 84 to 97°]", "In": "6 Br at 2.69 Å [InBr₆ octahedron, angles 84 to 97°]", "Br": "1 In at 2.69 Å, 1 Mn at 2.69 Å (In–Br–Mn 96°) and 1 Tl at 3.25 Å"}, "lowest_mixture_of_other_formulas": [{"formula": "TlMnBr3", "space_group": "Pnma", "share_of_atoms": 0.556, "formation_energy_eV_per_atom": -1.159, "structure_is_by_analogy": true}, {"formula": "InBr3", "space_group": "C2/m", "share_of_atoms": 0.444, "formation_energy_eV_per_atom": -1.007, "structure_is_from": "the Materials Project"}], "energy_above_that_mixture_meV_per_atom": 31}, "structure": {"cell": {"a": 6.947, "c": 14.13}, "sites": [["Tl", "2b", 0, 0, 0], ["Mn", "2c", "1/3", "2/3", 0.25], ["In", "2d", "2/3", "1/3", 0.25], ["Br", "12i", -0.0002, 0.3711, 0.1399]], "relaxed_in": "r²SCAN+U+rVV10 (U = 1.7 eV on Mn)", "before_relaxation": {"source": "a calculated one from the Alexandria database", "space_group": "P-31c", "cell": {"a": 7.03, "c": 14.711}, "sites": [["Tl", "2b", 0, 0, 0], ["Mn", "2c", "1/3", "2/3", 0.25], ["In", "2d", "2/3", "1/3", 0.25], ["Br", "12i", 0.003, 0.3732, 0.1441]]}}, "notes_on_the_results": {"notes": ["The lowest orders that were compared lie within 1 meV per magnetic atom of each other, so in this method the crystal would order only below about 10 K, if at all, unless other pairs of spins couple more strongly.", "Through its 6 Br, Tl shares corners with 6 Mn and 6 In. Through its 6 Br, Mn shares edges with 3 In, and corners with 6 Tl. Through its 6 Br, In shares edges with 3 Mn, and corners with 6 Tl.", "The formation energy is relative to hcp Tl, Mn's fitted energy, fcc In and solid Br₂.", "Occupations of the d shells' natural orbitals, out of 1 for each spin, with U = 1.7 eV on Mn: Mn, majority 1.00 × 5 and minority 0.10 × 2, 0.02 × 3."]}, "run_times": {"relaxation_and_ground_state": ["The learned potential PET-OMat, first guess at the structure, which DFT may not use (18 atoms): 10 s on 4 vCPUs (AMD EPYC).", "Our DFT code, r²SCAN+U+rVV10 single point, 7 runs (spin-polarised): from 7 s (18 atoms, 32 k-points, light settings) to 38 s (36 atoms, 16 k-points, light settings) on 16 vCPUs (Intel Xeon), summing to 2.6 min.", "Our DFT code, r²SCAN+U+rVV10 relaxation, 4 runs (spin-polarised): from 16 s (18 atoms, 75 k-points, 2 steps) to 70 s (36 atoms, 54 k-points, 2 steps) on 16 vCPUs (Intel Xeon), summing to 2.2 min.", "Our DFT code, r²SCAN+U+rVV10 single point with band energies, 4 runs (36 atoms, spin-polarised): from 41 s (6 k-points, bands at 13 k-points) to 3.2 min (54 k-points, bands at 63 k-points) on 16 vCPUs, summing to 7.7 min.", "Our DFT code, r²SCAN+U+rVV10+SOC single point with band energies (36 atoms, 6 k-points, bands at 13 k-points): 2.6 min on 16 vCPUs (Intel Xeon).", "Together these used 4.0 vCPU-hours."]}}